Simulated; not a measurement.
{"molecule": "Al(SH)2", "what": "The cross section and rate for the ionisation of bis(sulfanyl)aluminium by electrons, with its polarisability, in the gas", "formula": "H2AlS2", "ligands": {"SH": "sulfanyl"}, "about": "Each species is calculated as one molecule in vacuum, in its lowest form found. Molecules are chosen to fill series, and some have never been made.", "series": ["The ions of M(SH)2, in the gas", "The ions of Al(SH)X, in the gas", "The ions of AlX2, in the gas", "The ions of AlH₂₋ₙ(SH)ₙ, in the gas", "The ions of AlMe₂₋ₙ(SH)ₙ, in the gas", "The ions of AlCl₂₋ₙ(SH)ₙ, in the gas", "The ions of Al(SH)ₙ, in the gas"], "method": {"structure": "The lowest form found of the neutral, a doublet, from starts that the learned potential OrbMol-v2 proposed. It was relaxed in ωB97X-D3(BJ), in PySCF.", "cross_section": "The binary-encounter-Bethe (BEB) model of Kim and Rudd (Phys. Rev. A 50, 3954), a formula with no fitted constant, on the binding and kinetic energies of Hartree–Fock orbitals from PySCF 2.15.1. Those are in def2-TZVP. The level with the largest share (95%) of the orbital that ωB97X-D3(BJ)'s ion lacks is moved to ωB97M-V's vertical ionisation energy, as is any that lies above that, and the others keep Hartree–Fock's energies, which are often too deep. The rates depend strongly on those levels, so they're rougher than the peak. It's the total over all the ions that a collision gives, but leaves out excitation followed by autoionisation. Orbitals of like energies are listed together. Atoms beyond Ne have that basis uncontracted, and SBKJC core potentials, after Huo and Kim (Chem. Phys. Lett. 319, 576). Ionisation from those cores is left out.", "on_G₀W₀'s_levels": "The same sum, on ωB97X-D3(BJ)'s orbitals in that basis, with their binding energies from PySCF's G₀W₀ (density-fitted, by analytic continuation), and with no level moved. Each estimates a band of the photoelectron spectrum, without spin–orbit coupling, though beyond about 20 eV a real band often breaks up into satellites. Levels that DFT puts deeper than 40 eV only keep DFT's energies, and are marked so. A level's make-up is Löwdin's, in the free atoms' orbitals. Each spin has levels of its own, which only roughly stand for the ion's multiplets.", "dipole_and_polarisability": "ωB97M-V without its VV10 term, in PySCF, with all electrons in x2c-TZVPPall and diffuse functions. The polarisability is the electronic part alone, from the dipole in small static fields."}, "checks_against_measurements": ["On 13 measured peak cross sections of main-group molecules (etchants, CO2 and halides of Si, Ga, Ge and Sn), BEB on Hartree–Fock's levels is off by a mean of 1.54 Å² (20.6%), and it misses the limits that were set beforehand (20% in values, 50% in their differences, and 85% of those with the right sign). Its mean signed error is -9.8%, and its largest is 3.71 Å². Its differences between related molecules are 38% off, and 10 of the 11 that are clearly not zero have the right sign. On those 13, BEB on G₀W₀'s levels is off by 22.7%, and misses the limits too. On 7 more (alcohols, oxides of nitrogen and C2H2), which are too few to judge, the two are off by 12.5% and 20.6%, or 16.1% and 19.5% with a rough value for SiMe4.", "The rates, and the cross sections away from the peak, aren't checked.", "On 240 measured photoelectron bands up to 20 eV, of 50 small closed-shell molecules with no metal (matched in order), G₀W₀ is off by a mean of 0.24 eV (1.6%) and at most 1.0 eV, which passes the limit of 3% that was set beforehand. On 58 measured first bands of closed shells, many with heavy atoms, G₀W₀ is off by a mean of 0.15 eV (1.3%) and at most 0.5 eV, which passes the limit of 3% that was set beforehand. Radicals' aren't checked.", "On 16 measured polarisabilities (of hydrides, halides, three metallocenes and OsO4), ωB97M-V is off by a mean of 0.31 Å³ (3.6%), which passes the limit of 6% that was set beforehand, as do its trends. It had no case like this one, so this counts as unchecked."], "vertical_ionisation_energy_eV": {"ωB97M-V": 7.9, "PBE0-D3(BJ)": 8.07, "r²SCAN-D4": 8.09, "B2GP-PLYP-D3(BJ)": 7.96, "CCSD(T)": 7.99}, "Hartree–Fock_orbitals_[binding_eV,kinetic_eV,electrons]": [[8.7, 12.5, 1, "moved to the ionisation energy"], [10.2, 17.7, 2], [10.9, 15.8, 2], [11.4, 17.9, 1], [12.0, 18.1, 1], [12.9, 15.5, 1], [13.8, 13.9, 1], [14.5, 19.1, 2], [15.8, 16.2, 2], [25.9, 11.6, 3], [26.3, 11.0, 1]], "BEB_cross_section_Å²": {"8 eV": 0.0183, "10 eV": 0.408, "12 eV": 1.26, "15 eV": 3.12, "20 eV": 6.08, "30 eV": 9.38, "50 eV": 11.3, "70 eV": 11.2, "100 eV": 10.3, "200 eV": 7.54, "500 eV": 4.15, "1000 eV": 2.45}, "its_peak": {"eV": 57, "Å²": 11.4}, "BEB_rate_coefficient_for_Maxwellian_electrons_m³_per_s": {"kT = 2 eV": {"value": 6.8e-16, "with_the_methods'_highest_and_lowest_ionisation_energies": [6.4e-16, 6.8e-16]}, "kT = 3 eV": {"value": 4.4e-15, "with_the_methods'_highest_and_lowest_ionisation_energies": [4.2e-15, 4.4e-15]}, "kT = 5 eV": {"value": 2.3e-14, "with_the_methods'_highest_and_lowest_ionisation_energies": [2.3e-14, 2.3e-14]}, "kT = 10 eV": {"value": 1e-13, "with_the_methods'_highest_and_lowest_ionisation_energies": [9.9e-14, 1e-13]}}, "on_G₀W₀'s_levels": {"G₀W₀_levels_[binding_eV,kinetic_eV,electrons,make-up]": [[8.3, 12.7, 1, "34% Al 3p, 34% Al 3s"], [9.9, 18.0, 2, "99% S 3p"], [10.6, 15.9, 2, "84% S 3p"], [11.1, 18.0, 1, "86% S 3p"], [11.5, 18.2, 1, "88% S 3p"], [12.5, 15.1, 1, "69% S 3p"], [13.1, 14.1, 1, "59% S 3p"], [13.9, 19.2, 2, "58% S 3p, 28% H 1s"], [15.0, 16.1, 2, "56% S 3p, 23% H 1s"], [22.3, 11.8, 3, "69% S 3s"], [22.6, 11.1, 1, "68% S 3s"]], "BEB_cross_section_Å²": {"10 eV": 0.295, "12 eV": 1.31, "15 eV": 3.35, "20 eV": 6.5, "30 eV": 10.1, "50 eV": 12.1, "70 eV": 12.0, "100 eV": 11.0, "200 eV": 7.97, "500 eV": 4.37, "1000 eV": 2.57}, "its_peak": {"eV": 56, "Å²": 12.2}, "BEB_rate_coefficient_for_Maxwellian_electrons_m³_per_s": {"kT = 2 eV": 6.6e-16, "kT = 3 eV": 4.5e-15, "kT = 5 eV": 2.5e-14, "kT = 10 eV": 1.1e-13}, "agreement": "Its first level, at 8.32 eV, is 5% above ωB97M-V's vertical ionisation energy. Its peak is 7% above that on Hartree–Fock's levels, and its rate at kT = 3 eV is 3% above theirs."}, "in_ωB97M-V": {"dipole_moment_D": 2.26, "mean_polarisability_Å³": 12.0}, "atoms_in_ωB97X-D3(BJ)_Å": "Al 0.000 0.000 0.000; S -0.281 -0.763 -2.032; H 0.857 -0.225 -2.495; S -1.612 -0.542 1.377; H -1.071 0.104 2.419", "run_times": ["ωB97X-D3(BJ) relaxations of a neutral species, with its vibrations, and its single points in four functionals and with spin–orbit coupling, and its ions at that structure, its Hartree–Fock orbitals and its dipole in small fields, in PySCF (5 atoms): 206 s on 4 vCPUs (Intel Xeon).", "ωB97X-D3(BJ) single points of a neutral and its cation, with the neutral's Hartree–Fock orbitals and G0W0 levels, in PySCF (5 atoms): 60 s on 4 vCPUs (Intel Xeon)."]}